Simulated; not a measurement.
{"formula": "NaPrCu2F8", "space_group": "I422", "property": "magnetic ground state among collinear orders", "method": {"name": "r²SCAN", "program": "our DFT code", "known_error": "On insulators without a U in our tests, it told rightly whether a magnet has a net moment or is an antiferromagnet in 124 of 135, missed measured ordered moments by 0.4 μB on average, and gave an order to 9 of 22 that really have none. Its competing phases and elements may have used any of our builds. Put on one zero, their energies agreed within 0.13 meV per atom in nine of ten, but about one magnetic run in fifty ended in another state."}, "notes": ["The moments are spins alone, and a site's is that within a sphere whose radius is about 0.4 of its atom's shortest bond.", "Pr is calculated as trivalent, with its 4f electrons held in the core, so their moment and levels are left out. Its PAW file is pslibrary's, regenerated with an added f projector that was set by agreement with VASP.", "Pr's filled 4f level can really lie above the anions' bands, and narrow the gap greatly."], "caution": "Some of these results are doubtful; see the notes after them.", "structure": {"cell": {"a": 5.475, "c": 10.474}, "sites": [["Na", "2a", 0, 0, 0], ["Pr", "2b", 0, 0, 0.5], ["Cu", "4d", 0, 0.5, 0.25], ["F", "16k", 0.1729, 0.3221, 0.6245]], "relaxed_in": "r²SCAN", "starting_structure": "a calculated one, made by putting other elements into a structure from the Materials Project or the Crystallography Open Database and relaxing it with the learned potential PET-OMat"}, "values": {"magnetic_order_without_4f_moments": "antiferromagnetic", "kind_of_order_is_decided_in_this_method": true, "net_moment_without_4f_moments_μB_per_formula_unit": 0.0, "site_moments_without_4f_moments_μB": {"Cu": [0.77, -0.77], "F": [0.06, -0.06]}, "list_of_orders": [{"order": "the ground state's order (spins opposed in none of the Cu–Cu pairs at 3.87 Å and all at 5.24 Å)", "energy_meV_per_magnetic_atom": -1.3}, {"order": "spins opposed in all of the Cu–Cu pairs at 3.87 Å and none at 5.24 Å", "energy_meV_per_magnetic_atom": -1.0}, {"order": "spins opposed in half of the Cu–Cu pairs at 3.87 Å and all at 5.24 Å", "energy_meV_per_magnetic_atom": -0.6}, {"order": "spins opposed in half of the Cu–Cu pairs at 3.87 Å and none at 5.24 Å", "energy_meV_per_magnetic_atom": -0.6}, {"order": "parallel spins", "energy_meV_per_magnetic_atom": 0}]}, "ground_state": {"method": "r²SCAN", "program": "our DFT code", "energy_above_hull_meV_per_atom": 9}, "notes_on_the_results": {"notes": ["By their coarse meshes of k-points, the list's energies can be several meV off.", "Spins are parallel out to 3.87 Å, and opposed in all of the Cu–Cu pairs at 5.24 Å and in none at 5.47 Å. The spins form alternating (001) layers, 5.2 Å apart.", "This is the lowest state found from eight collinear starts. The list's distances and energies, per Cu, are from rougher runs with fewer k-points, on the structure relaxed from parallel spins. With the full k-points, and relaxed only where that promised a gain, this state lies 1.3 meV per Cu below parallel spins. Relaxing this order promised next to no gain, so its structure is the one to which the parallel start relaxed. The list leaves out further states, from −0.6 up.", "Without a U, the gap in r²SCAN of a compound with moments on an open d shell can be several times too narrow."]}}